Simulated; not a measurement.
{"formula": "CuNiO2", "space_group": "C2/m", "property": "phonon spectrum", "method": {"name": "harmonic phonons by finite displacements in r²SCAN+U", "program": "The DFT code for the forces and phonopy 4.13 for the interpolation, with our own scripts for the force constants and sums", "known_error": "In our tests of r²SCAN on magnetic insulators, mostly with a U, the highest optical frequency at Γ, without any longitudinal shift, was typically 1% from the measured one and at worst 35% (17 crystals), and the entropy, which lacks the spins' part, up to 22% too low (4)."}, "notes": ["The force constants are from frozen waves at 14 distinct wavevectors, on a superlattice that is at least 10 Å across.", "The LO–TO splitting is from Born charges and ε∞ found by perturbation theory with PBEsol+U, on the crystal as relaxed in PBEsol+U, so the longitudinal modes and the highest frequency are less sure than the rest.", "The optical frequencies at Γ are without the shift of the longitudinal modes.", "The sums over the modes are given whether or not the crystal survives to each temperature, and leave out anharmonicity, thermal expansion and the spins' part.", "An instability between the calculated wavevectors could be missed, as could a weak one to a uniform strain.", "The Debye temperature is that of a Debye spectrum with the same mean frequency, and can lie far from the usual one, which rests on the sound waves.", "The dispersion's lines are in the reciprocal axes of the conventional cell, and run from Γ up to the wave that doubles the primitive cell. A point with * is interpolated, which is least sure for the lowest branches, and can make a real mode imaginary. At ζ = 0 the longitudinal modes have their shift for that direction.", "Wavevectors q are in the reciprocal axes of the conventional cell.", "The remaining notes are on the crystal's structure and ground state.", "r²SCAN binds monovalent Cu in oxides too weakly against divalent Cu and the metal, by about 0.1 eV for each Cu atom in our test against measurement. So it makes Cu₂O unstable against CuO and Cu, though the real one is stable.", "r²SCAN+U can choose the wrong magnetic order, or give one to a crystal that really has none."], "caution": "The crystal's structure or ground state is in some doubt; see the notes after the results.", "values": {"has_imaginary_modes": false, "highest_frequency_cm-1": 591, "optical_frequencies_at_gamma_cm-1": [154, 203, 288, 319, 374, 385, 457, 470, 570], "highest_longitudinal_frequency_at_gamma_cm-1": 576, "frequencies_at_zone_boundary_cm-1": {"q = (0, 0, 1/2)": [57, 110, 129, 133, 219, 235, 328, 362, 379, 470, 555, 583], "q = (1, 0, 0)": [123, 137, 162, 201, 228, 312, 361, 389, 429, 501, 506, 511], "q = (1/2, 1/2, 0)": [128, 176, 210, 216, 261, 321, 322, 367, 391, 503, 546, 549], "q = (1, 0, 1/2)": [130, 146, 179, 187, 203, 298, 396, 412, 414, 463, 494, 540], "q = (1/2, 1/2, 1/2)": [136, 175, 214, 220, 279, 283, 344, 372, 407, 487, 542, 559]}, "dispersion_cm-1": {"(ζ, 0, 0)": {"ζ = 0": [0, 0, 0, 156, 203, 288, 320, 374, 440, 470, 523, 570], "ζ = 1/4*": [48, 49, 84, 164, 202, 308, 312, 377, 442, 472, 513, 566], "ζ = 1/2": [92, 94, 138, 197, 200, 285, 361, 376, 446, 480, 488, 553], "ζ = 3/4*": [117, 126, 157, 200, 228, 289, 367, 395, 430, 487, 495, 533], "ζ = 1": [123, 137, 162, 201, 228, 312, 361, 389, 429, 501, 506, 511]}, "(0, ζ, 0)": {"ζ = 0": [0, 0, 0, 154, 204, 288, 319, 374, 385, 457, 570, 576], "ζ = 1/4*": [87, 117, 153, 204, 231, 283, 323, 367, 383, 478, 539, 590], "ζ = 1/2": [130, 188, 209, 232, 241, 305, 350, 381, 382, 506, 528, 559], "ζ = 3/4*": [127, 175, 214, 218, 238, 280, 387, 393, 454, 461, 502, 537], "ζ = 1": [123, 137, 162, 201, 228, 312, 361, 389, 429, 501, 506, 511]}, "(0, 0, ζ)": {"ζ = 0": [0, 0, 0, 154, 203, 288, 325, 374, 385, 470, 562, 570], "ζ = 1/8*": [17, 33, 62, 148, 198, 293, 319, 375, 383, 470, 560, 573], "ζ = 1/4*": [34, 66, 121, 135, 183, 299, 307, 376, 376, 470, 557, 578], "ζ = 3/8*": [50, 99, 118, 160, 178, 268, 321, 367, 378, 470, 555, 582], "ζ = 1/2": [57, 110, 129, 133, 219, 235, 328, 362, 379, 470, 555, 583]}}, "density_of_states": {"bin_width_cm-1": 40, "percent_of_modes": [0, 1, 4, 11, 10, 11, 8, 5, 5, 13, 5, 5, 8, 12, 2]}, "mean_frequency_cm-1": 323, "mean_frequency_by_element_cm-1": {"Cu": 214, "Ni": 228, "O": 425}, "debye_temperature_of_the_mean_frequency_K": 620, "widest_gap_cm-1": 0, "zero_point_energy_meV_per_atom": 60.1, "vibrational_free_energy_meV_per_atom": {"50 K": 60, "100 K": 59, "200 K": 50, "298 K": 34, "600 K": -54, "1000 K": -227}, "vibrational_entropy_J_per_K_mol_atoms": {"50 K": 0.8, "100 K": 4.1, "200 K": 12.4, "298 K": 19.6, "600 K": 35.1, "1000 K": 47.4}, "isochoric_heat_capacity_J_per_K_mol_atoms": {"50 K": 2.3, "100 K": 7.9, "200 K": 16.1, "298 K": 20.0, "600 K": 23.5, "1000 K": 24.4}, "isochoric_specific_heat_at_298_K_J_per_g_K": 0.52, "mean_on_site_force_constant_N_per_m": {"Cu": 217, "Ni": 202, "O": 182}, "rms_displacement_along_one_axis_at_298_K_Å": {"Cu": 0.071, "Ni": 0.065, "O": 0.074}, "rms_displacement_along_one_axis_at_0_K_Å": {"Cu": 0.039, "Ni": 0.038, "O": 0.053}, "rms_displacement_by_axis_at_298_K_Å": {"Cu": {"a": 0.089, "b": 0.059, "c": 0.064}, "Ni": {"a": 0.069, "b": 0.061, "c": 0.063}, "O": {"a": 0.083, "b": 0.067, "c": 0.07}}}, "structure": {"cell": {"a": 5.461, "b": 2.824, "c": 5.595, "beta": 116.79}, "sites": [["Cu", "2a", 0, 0, 0], ["Ni", "2c", 0, 0, 0.5], ["O", "4i", 0.4191, 0, 0.7313]], "relaxed_in": "r²SCAN+U (U = 2.4 eV on Ni)", "starting_structure": "a calculated one from the Materials Project"}, "ground_state": {"method": "r²SCAN+U", "program": "dft", "energy_above_hull_meV_per_atom": 31, "magnetic_order": "antiferromagnetic"}, "notes_on_the_results": {"notes": ["The zone's boundary is listed only where a wave doubles the cell. The softest mode there has 67% of its kinetic energy on Ni and 33% on O, and moves the atoms mostly along a.", "The spectrum has no gap wider than 6 cm⁻¹.", "The forces are those of its calculated antiferromagnetic order at 0 K.", "The remaining notes are on the crystal's structure and ground state.", "The crystal has moments on Cu, which has no U, and in our tests on such compounds the gap in r²SCAN+U was typically a third of HSE06's."]}, "run_times": {"this_property": ["r²SCAN+U single point (8 atoms, 384 k-points, spin-polarised): 77 s on 4 vCPUs (Intel Xeon).", "r²SCAN+U single point, 82 runs (spin-polarised): from 48 s (8 atoms, 384 k-points) to 6.3 min (32 atoms, 96 k-points) on 16 vCPUs, summing to 3.8 h.", "PBEsol+U single point, 5 runs (8 atoms, spin-polarised): from 5 s (120 k-points) to 57 s (480 k-points) on 4 vCPUs, summing to 1.7 min.", "PBEsol+U search for the lowest filling of the orbitals, 2 runs (8 atoms, 45 k-points, spin-polarised, light settings): 2 to 8 s each on 4 vCPUs.", "PBEsol+U relaxation (8 atoms, 120 k-points, spin-polarised, 8 steps): 31 s on 4 vCPUs (AMD EPYC).", "PBEsol+U single point with band energies (8 atoms, 480 k-points, bands at 229 k-points, spin-polarised): 16 s on 16 vCPUs (Intel Xeon).", "PBEsol+U single point with band energies, 2 runs (8 atoms, 480 k-points, spin-polarised): 51 s (bands at 54 k-points) and 54 s (bands at 41 k-points) on 4 vCPUs (Intel Xeon).", "PBEsol+U DFPT permittivity and Born charges with their ground state (8 atoms, 180 k-points, 720-point k-mesh for the field's response in a reduced basis, spin-polarised): 3.6 min on 16 vCPUs (Intel Xeon).", "phonopy, phonon spectrum and thermal properties from given force constants (4 atoms): 3 s on 4 vCPUs (AMD EPYC).", "phonopy, phonon density of states from given force constants (4 atoms): 2 s on 4 vCPUs (AMD EPYC).", "phonopy, phonon dispersion from given force constants (4 atoms): 1 s on 4 vCPUs (AMD EPYC).", "Together these used 63 vCPU-hours."]}}